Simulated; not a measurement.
{"formula": "PdAg3Zn6", "space_group": "P2_1/m", "property": "orbital make-up of the electronic states", "method": {"name": "r²SCAN, with Löwdin's projections of the states", "program": "our DFT code", "known_error": "In our tests on 61 crystals, our DFT code and VASP agreed within 0.05 eV on a centre and 1 point on a share nine times in ten, but another choice of orbitals often changes a share by 10 to 60% of itself, and typically moves a centre by 0.1 eV, or by 0.3 for an early metal's d and 0.7 for a metal's p."}, "notes": ["Our DFT code projects the states on free atoms' orbitals, made orthogonal by Löwdin's method, and our own script averages over energy, so counts and shares are approximate.", "A shell's centre is the mean energy of the middle 80% of its filled states, over all its element's atoms, and its marks are the means around their 10% and 90% points. Its count includes its share of the bonds, so a formally empty shell has one too.", "In our tests against measurement (in arXiv:1505.05245 and arXiv:2007.11150), r²SCAN put the d states of Zn and Cd 1.6 to 3.2 eV too high.", "Energies are from the Fermi level, and states are counted down to −12 eV, or −17 for Zn 3d. A shell may have gaps between its marks, so its centre is a mean and needn't be a level. Weight in a distant band can pull a mark far out, and the centre too.", "Densities of states are of both spins, and are converged to about 5%, except beside narrow peaks and in dips. Those at the Fermi level are averaged over about 0.1 eV, so beside a steep edge they take in its tail."], "caution": "Some of these results are doubtful; see the notes after them.", "values": {"filled_shells": {"Pd 4d": {"electrons_per_atom": 9.6, "centre_eV": -3.45, "lower_mark_eV": -5.5, "upper_mark_eV": -2.1}, "Ag 4d": {"electrons_per_atom": 9.9, "centre_eV": -5.45, "lower_mark_eV": -7.0, "upper_mark_eV": -4.3}, "Zn 3d": {"electrons_per_atom": 10.0, "centre_eV": -7.8, "lower_mark_eV": -8.3, "upper_mark_eV": -7.1}}, "states_at_the_fermi_level_per_eV_per_atom": 0.25, "mean_states_per_eV_per_atom_in_ranges_from_the_fermi_level": {"−1.5 to 0 eV": 0.29, "−0.3 to 0 eV": 0.26, "0 to 0.3 eV": 0.25, "0 to 1.5 eV": 0.23}, "shares_at_the_fermi_level_percent": {"Pd 4d": 7, "Ag 4d": 4, "Zn 3d": 1, "the rest": 88}, "states_at_the_fermi_level_per_eV_per_atom_of_its_element": {"Pd 4d": 0.16, "Ag 4d": 0.035, "Zn 3d": 0.005}}, "structure": {"cell": {"a": 8.406, "b": 4.013, "c": 8.896, "beta": 94.57}, "sites": [["Pd", "2e", 0.0592, 0.25, 0.3859], ["Ag", "2e", 0.2503, 0.25, 1.0005], ["Ag", "2e", 0.4415, 0.25, 0.594], ["Ag", "2e", 0.6543, 0.25, 0.2046], ["Zn", "2e", 0.134, 0.25, 0.6879], ["Zn", "2e", 0.3493, 0.25, 0.2976], ["Zn", "2e", 0.5507, 0.25, 0.8965], ["Zn", "2e", 0.7702, 0.25, 0.5039], ["Zn", "2e", 0.8508, 0.25, 0.8017], ["Zn", "2e", 0.9531, 0.25, 0.0992]], "relaxed_in": "r²SCAN", "starting_structure": "a calculated one from the Alexandria database"}, "ground_state": {"method": "r²SCAN", "program": "our DFT code", "energy_above_hull_meV_per_atom": 37, "magnetic_order": "none"}, "notes_on_the_results": {"notes": ["Within 1.5 eV of the Fermi level the density of states, per eV and atom and averaged over about 0.1 eV, is highest (0.34) at −1.45 eV. Within 1.5 eV of the Fermi level it is lowest (0.21) at +0.90 eV.", "The rest of the states lies in shells that aren't named, such as most elements' outer s, or in no orbital, as between the atoms. At the Fermi level it is so large that the named shells are a poor description. Most metals' empty p shells aren't projected on, so their neighbours' counts and shares take in part of that weight.", "The remaining notes are on the crystal's structure and ground state.", "Started from a learned potential's guess instead, DFT relaxes the crystal into another form, with space group P2_1/m and 14.91 Å³ per atom, which is 5 meV per atom lower, and which the energy above the hull doesn't count."]}, "run_times": {"this_property": ["Our DFT code, r²SCAN single point with density of states (20 atoms, 180 k-points, 1,024-point k-mesh for the density of states): 2.1 min on 16 vCPUs (Intel Xeon)."]}}